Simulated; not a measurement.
{"formula": "LaGaO3", "space_group": "Pnma", "property": "relaxed structure and ground state", "method": {"name": "r²SCAN+rVV10", "program": "dft", "in_general": "The crystal is relaxed with density functional theory in a plane-wave PAW code, using r²SCAN+rVV10, with spin. That is r²SCAN, a meta-GGA functional, with the nonlocal rVV10 term for dispersion forces. DFT starts from a learned potential's guess (PET-MAD or PET-OMat) where that lies near the starting structure, and from the starting structure too where the guess goes far. A few collinear magnetic orders are tried wherever a moment survives, and the relaxation keeps the starting symmetry unless such an order lowers it. All this is at 0 K, for perfectly ordered crystals, without zero-point energy, spin–orbit coupling or a Hubbard U."}, "values": {"volume_Å3_per_atom": 11.71, "density_g_per_cm3": 7.28, "formation_energy_eV_per_atom": -3.044, "cohesive_energy_eV_per_atom": 6.21, "band_gap_eV": 4.45, "least_direct_gap_eV": 4.56, "magnetic_order": "none"}, "structure": {"cell": {"a": 5.48, "b": 7.752, "c": 5.512}, "sites": [["La", "4c", 0.0176, 0.25, 0.4951], ["Ga", "4a", 0, 0, 0], ["O", "4c", -0.0072, 0.25, 0.9314], ["O", "8d", 0.2287, 0.5367, 0.7291]], "relaxed_in": "r²SCAN+rVV10", "starting_structure": "a measured one from the Crystallography Open Database", "before_relaxation": {"space_group": "Pnma", "cell": {"a": 5.49, "b": 7.771, "c": 5.523}, "sites": [["La", "4c", 0.0175, 0.25, 0.4964], ["Ga", "4a", 0, 0, 0], ["O", "4c", 0.005, 0.25, 0.9335], ["O", "8d", 0.219, 0.5371, 0.72]]}}, "measured": ["Measured at an unlisted temperature: a = 5.490 Å, b = 7.771 Å and c = 5.523 Å (Vasylechko et al., Materials Research Bulletin 35, 333, 2000; COD 1526869). The relaxed volume is 0.6% smaller. In the measured cell, the relaxed fractional coordinates put every atom within 0.08 Å of its measured place."], "notes_on_the_results": {"notes": ["Relaxed LaGaO₃: space group Pnma, 20 atoms in the primitive cell, 11.71 Å³ per atom, 7.28 g/cm³", "Neighbours: La has 9 O at 2.41 to 2.90 Å [3 more O at 3.11 to 3.12 Å]. Ga has 6 O (4 at 1.97 and 2 at 1.98 Å) [GaO₆ octahedron]. O1 has 2 Ga at 1.98 Å (158° apart) and 3 La (1 at 2.41, 1 at 2.64 and 1 at 2.90 Å). O2 has 2 Ga at 1.97 Å (161° apart) and 3 La (1 at 2.47, 1 at 2.61 and 1 at 2.82 Å). The shortest La–Ga distance is 3.28 Å, La–La 3.85 Å and Ga–Ga 3.88 Å.", "Formation energy: −3.044 eV per atom, from double hcp La (space group P6_3/mmc), α-Ga (space group Cmce) and O₂ molecules.", "Magnetism: no moments survive from a start with parallel spins.", "Band gap (r²SCAN+rVV10): 4.45 eV, indirect, from the zone-boundary point k = (0.5, 0, 0.5) to Γ. The least direct gap is 4.56 eV, at Γ. Here k is in the reciprocal axes of the conventional cell."]}, "run_times": {"this_calculation": ["r²SCAN+rVV10 single point (20 atoms, 36 k-points, spin-polarised): 25 s on 4 vCPUs (AMD EPYC).", "r²SCAN+rVV10 single point (20 atoms, 180 k-points): 8 s on 16 vCPUs (Intel Xeon).", "r²SCAN+rVV10 relaxation (20 atoms, 36 k-points, 6 steps): 17 s on 16 vCPUs (AMD EPYC).", "r²SCAN+rVV10 single point with band energies (20 atoms, 36 k-points, bands at 71 k-points): 12 s on 16 vCPUs (Intel Xeon).", "r²SCAN+rVV10 single point with band energies (20 atoms, 36 k-points, bands at 19 k-points): 13 s on 4 vCPUs (AMD EPYC).", "Together these used 12 vCPU-minutes."]}}